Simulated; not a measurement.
{"formula": "K3Na3CuBr8", "space_group": "C2/m", "property": "effective masses", "method": {"name": "r²SCAN+rVV10 without spin–orbit coupling or phonons, as the bare bands' conductivity masses, averaged over each edge's carriers at 300 K", "program": "The DFT code and BoltzTraP2 26.3.1"}, "notes": ["A carrier's mass is the harmonic mean over directions.", "The distance to the next band is the least at one k-point, among the states within 0.1 eV of the edge.", "The moments are held in their order, which a real crystal may have lost at 300 K. Another order, even of nearly the same energy, can halve or double a heavy mass.", "Values are capped at 50 mₑ. A heavier mass is only rough, and the interpolation's noise can make it far too light.", "The remaining notes are on the crystal's structure and ground state.", "Without a U, the gap in r²SCAN+rVV10 of a compound with moments on an open d shell can be several times too narrow.", "r²SCAN+rVV10 can choose the wrong magnetic order, or give one to a crystal that really has none."], "caution": "Some of these results are doubtful; see the notes after them.", "structure": {"cell": {"a": 14.567, "b": 8.513, "c": 8.865, "beta": 123.27}, "sites": [["K", "2a", 0, 0, 0], ["K", "4e", 0.25, 0.25, 0], ["Na", "2d", 0, 0.5, 0.5], ["Na", "4f", 0.25, 0.25, 0.5], ["Cu", "2c", 0, 0, 0.5], ["Br", "4i", 0.2006, 0, 0.6868], ["Br", "4i", 0.2594, 0, 0.2785], ["Br", "8j", 0.0092, 0.2337, 0.2926]], "relaxed_in": "r²SCAN+rVV10", "starting_structure": "a calculated one from the Alexandria database"}, "values": {"electron_mass_mₑ": 7.4, "electron_masses_by_direction_mₑ": {"along b": 3.7, "at 19° from the normal to the ab plane": 8.0, "at 19° from a": "over 50"}, "electron_density_of_states_mass_mₑ": 4.4, "effective_density_of_conduction_states_at_300_K_per_cm3": 2.4e+20, "distance_to_the_next_conduction_band_of_its_spin_eV": 3.24, "hole_mass_mₑ": 5.2, "hole_masses_by_direction_mₑ": {"along b": 1.8, "at 6° from the normal to the ab plane": "over 50", "at 6° from a": "over 50"}, "hole_density_of_states_mass_mₑ": 6.6, "effective_density_of_valence_states_at_300_K_per_cm3": 4.3e+20, "distance_to_the_next_valence_band_of_its_spin_eV": 0.31}, "ground_state": {"method": "r²SCAN+rVV10", "program": "dft", "energy_above_hull_meV_per_atom": 52, "magnetic_order": "antiferromagnetic"}, "notes_on_the_results": {"notes": ["Electrons: 3.69 mₑ along b, 7.97 at 19° from the normal to the ab plane and 110 at 19° from a, with a harmonic mean of 7.39. Their density-of-states mass, with all bands and valleys, is 4.45 mₑ. At the edge's own wavevector, the next band of its spin lies 4.53 eV higher. Among the states within 0.1 eV of the edge, that vertical distance falls to about 3.24 eV.", "Holes: 1.75 mₑ along b, 190 at 6° from the normal to the ab plane and 760 at 6° from a, with a harmonic mean of 5.18. Their density-of-states mass, with all bands and valleys, is 6.60 mₑ. At the edge's own wavevector, the next band of its spin lies 0.31 eV lower. Among the states within 0.1 eV of the edge, that vertical distance is no smaller.", "The gap of these bands, 0.43 eV, is well under HSE06's, 1.87, but HSE06 can overstate the gaps of such compounds, so either may be the nearer.", "The magnetic cell is twice as large as the crystal's primitive cell. That folds the bands, so the next band can be the same one, brought from another wavevector.", "The remaining notes are on the crystal's structure and ground state.", "The crystal's relaxation began in space group R-3m with 15 atoms in the primitive cell, and didn't keep that symmetry.", "Against the structure on which the magnetic orders were first compared, the lowest one's relaxation shifts atoms by up to 0.19 Å."], "on_the_method": {"known_error": "We have no test on magnets or on bands as narrow as its electrons' and holes', whose masses depend strongly on the functional, and whose real carriers often hop as small polarons."}}, "run_times": {"this_property": ["r²SCAN+rVV10 single point with band energies, 6 runs (30 atoms, 128 k-points, spin-polarised): from 59 s (bands at 1 k-point) to 8.2 min (bands at 320 k-points) on 16 vCPUs (Intel Xeon), summing to 26 min.", "BoltzTraP2, band interpolation and Boltzmann transport (30 atoms, 6 bands, 394 irreducible k-points): 3 s on 4 vCPUs (AMD EPYC).", "Together these used 6.9 vCPU-hours."]}}